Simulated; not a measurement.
{"material": "amorphous La₂Si₂O₇", "defect": "La vacancy", "method": "These results are calculated by density functional theory, in the hybrid HSE06 unless a key names another functional. The film is modelled by 6 periodic cells, with no surface, which were chosen from 8 for a low energy, a wide gap and few dangling bonds. First the learned potential PET-MAD-S 1.6 quenched them from the melt at about 70 K/ps, with springs to keep hot anions from pairing. r²SCAN then aged each by keeping whichever of over 100 local disturbances lowered it, and r²SCAN+rVV10 relaxed it to zero stress. Plain r²SCAN then relaxed its atoms once more. Each site is a random La atom of a cell. The film only relaxes about the defect, and isn't melted or annealed with it. The search can move the defect by a bond or more, and to another place at each charge. Our plane-wave PAW DFT code relaxed each charge at fixed volume and spin, first in r²SCAN (500 eV) from distorted starts and from the neighbouring charges' structures, and then in HSE06 (450 eV) from the best of those, at Γ. Spin–orbit coupling and zero-point motion are left out. Charged cells have Kumagai and Oba's correction, and vertical levels that of Gake et al., both in our own code, with the film's dielectric constants from perturbation theory in r²SCAN, at Γ in one to three of its cells.", "known_error": "In our tests, mostly on vacancies, H and main-group guests in oxides and nitrides, a site's thermodynamic level in HSE06 moved by 0.05 eV in VASP at the same structures (root mean square), by 0.2 in a cell four times as large, and by 0.2 with 60% more starts, which moved a mean of six sites by 0.1. Most hardly moved, and a few by 1 eV or more. Those starts moved HSE06's vertical levels by 0.4 eV, and formation energies in both HSE06 and r²SCAN by 0.2, apart from two sites in Si₃N₄. Where we compared them, HSE06's gaps of such cells lay from about 1.5 eV under measured ones (SiO₂ and AlN) to about 1 over (Nb₂O₅), so whether a level near an edge is in a real film's gap isn't settled.", "check_against_measurements": "In HSE06, eleven vertical levels in amorphous oxides were 0.9 eV from measured absorption, photoemission and detrapping energies (root mean square), which misses our bar of 0.6, though an absorption also has the attraction that these leave out. The error in a change was 1.2 eV, against 2.1 for predicting none. HSE06's thermodynamic levels in two silicate glasses failed against redox potentials in melts: under 80% of pairs were in order, and changes were worse than predicting none. A melt compensates each charge and these cells don't, and the errors follow the defect's charge, by about 1 eV for each unit.", "definitions": "A level is the Fermi level at which two relaxed charges are equal in energy, whatever barrier lies between them. A vertical level keeps the atoms of its first charge, and has no attraction between electron and hole. Each method's edges are its own highest filled and lowest empty levels of the same cell with nothing added. They can be tail states, and they and the film's own traps can lie on the miscoordinated atoms that a fast quench leaves. U is the level at which a charge gains an electron less that at which it loses one. It is given only at sites where every carrier is on or beside the defect, so its mean needn't be the difference of the mean levels. A carrier counts as spread if under about half of it lies in a sphere of 15 atoms' volume. So small a cell can't hold a shallow, hydrogen-like state. A state with no unpaired electron is spin-restricted. Each method has its own state of each charge, which is the lowest that it found, except that one with a spread carrier has to be 0.7 eV lower to count, and one with a carrier trapped elsewhere 0.5 eV. Charges that weren't tried can be lower, as the film itself can trap further carriers. A bond is any contact within 0.45 Å of the covalent radii's sum that no third atom bridges at over 80°. Formation energies have the Fermi level at the method's own valence edge, and exchange atoms with double hcp La. They leave out what the glass itself gained, where undoing the defect shows a gain. An atom's spin or share is that in its Voronoi cell.", "charges_tried": ["−1", "−2", "−3"], "site": "2 of 6", "place_angstrom": [5.82, 4.3, 0.14], "bonds_of_the_La_that_was_there_in_r2scan": "O at 2.40, O at 2.45, O at 2.46, O at 2.53, O at 2.63, O at 2.65, O at 2.68, O at 2.78 Å", "the_host_cells_atoms_by_number_of_bonds_in_r2scan": {"La": {"6": 3, "7": 6, "8": 11}, "O": {"2": 3, "3": 46, "4": 21}, "Si": {"4": 20}}, "structure_before_relaxing_made_from_the_r2scan_host": {"lattice_angstrom": [[11.827, -0.189, -0.436], [-0.199, 11.083, 0.387], [-0.418, 0.364, 11.994]], "positions_angstrom": {"La1": [1.03, 6.84, 3.81], "La2": [10.43, 5.67, 6.01], "La3": [8.43, 5.66, 9.57], "La4": [3.99, 1.27, 1.88], "La5": [2.91, 9.39, 6.31], "La6": [7.05, 10.59, 5.03], "La7": [8.84, 6.11, 2.24], "La8": [1.8, 6.75, 9.69], "La9": [2.69, 10.22, 9.88], "La10": [7.77, 9.98, 1.3], "La11": [11.55, 1.12, 1.29], "La12": [2.99, 3.25, 8.86], "La13": [9.23, 2.0, 6.92], "La14": [5.1, 6.84, 8.0], "La15": [2.03, 3.06, 4.61], "La16": [10.99, 10.38, 5.57], "La17": [5.8, 3.87, 4.61], "La18": [10.89, 8.59, 11.68], "La19": [8.29, 9.49, 8.28], "O20": [2.77, 7.09, 5.68], "O21": [8.95, 10.99, 6.29], "O22": [1.11, 5.15, 5.8], "O23": [4.07, 0.0, 7.26], "O24": [2.17, 2.31, 6.85], "O25": [2.13, 4.99, 2.81], "O26": [11.23, 2.18, 9.66], "O27": [1.05, 8.43, 1.99], "O28": [6.11, 4.75, 8.75], "O29": [0.45, 8.97, 9.79], "O30": [10.27, 4.05, 8.0], "O31": [6.45, 2.63, 1.75], "O32": [5.21, 0.39, 9.42], "O33": [1.73, 1.18, 9.04], "O34": [5.89, 10.26, 2.7], "O35": [4.79, 6.58, 1.01], "O36": [1.58, 9.41, 4.34], "O37": [9.56, 0.3, 8.83], "O38": [3.09, 4.09, 12.76], "O39": [-0.1, 6.92, 8.24], "O40": [9.83, 8.36, 1.66], "O41": [7.16, 8.4, 6.33], "O42": [2.78, 8.4, 11.36], "O43": [4.95, 7.71, 3.37], "O44": [5.21, 2.36, 7.78], "O45": [7.23, 3.42, 6.64], "O46": [10.95, 10.37, 3.06], "O47": [11.35, 2.41, 3.29], "O48": [6.78, 0.2, 7.2], "O49": [1.0, 4.36, 9.55], "O50": [6.89, 7.72, 9.32], "O51": [4.47, 0.16, -0.29], "O52": [9.88, 7.75, 9.54], "O53": [4.22, 6.35, 10.51], "O54": [8.41, 6.4, 4.69], "O55": [9.17, 1.73, 11.07], "O56": [7.08, 7.73, 1.85], "O57": [10.85, 7.92, 4.13], "O58": [8.65, 9.45, 3.68], "O59": [6.31, 5.38, 2.65], "O60": [6.08, 6.04, 5.99], "O61": [8.91, 3.49, 2.67], "O62": [4.16, 2.32, 3.9], "O63": [11.52, 1.29, 6.61], "O64": [6.67, 1.3, 11.32], "O65": [3.29, 8.36, 8.47], "O66": [7.57, 3.89, 11.29], "O67": [4.69, 9.82, 4.89], "O68": [1.9, 2.44, 2.27], "O69": [10.53, 5.81, 0.51], "O70": [3.0, 5.49, 7.84], "O71": [7.98, 9.22, 11.2], "O72": [10.54, 4.64, 10.42], "O73": [7.57, 2.56, 9.08], "O74": [4.69, 2.82, 10.55], "O75": [8.45, 6.34, 7.27], "O76": [5.42, 8.64, 11.3], "O77": [10.81, 5.09, 3.42], "O78": [3.41, 9.66, 2.52], "O79": [0.43, 6.75, 11.61], "O80": [10.78, 11.03, 11.55], "O81": [7.37, 1.86, 4.06], "O82": [1.22, 10.73, 7.26], "O83": [10.42, 8.93, 7.3], "O84": [7.2, 6.57, 11.58], "O85": [9.87, 3.5, 5.2], "O86": [1.48, 11.13, 2.13], "O87": [0.69, 4.02, 0.8], "O88": [3.65, 4.54, 5.53], "O89": [8.69, 1.0, 1.83], "Si90": [10.1, 8.98, 3.14], "Si91": [1.76, 9.68, 2.75], "Si92": [4.15, 7.63, 11.54], "Si93": [7.51, 6.82, 5.98], "Si94": [6.5, 3.36, 8.05], "Si95": [2.63, 5.58, 6.24], "Si96": [6.91, 8.04, 10.94], "Si97": [-0.56, 5.61, 12.13], "Si98": [1.21, 1.16, 7.49], "Si99": [10.27, 0.93, 10.11], "Si100": [11.28, 3.74, 9.22], "Si101": [10.29, 3.56, 3.65], "Si102": [7.83, 2.18, 2.52], "Si103": [4.75, 9.32, 3.36], "Si104": [7.74, 2.42, 10.74], "Si105": [2.14, 3.92, 1.61], "Si106": [5.8, 6.87, 2.28], "Si107": [11.1, 8.06, 8.48], "Si108": [5.38, 0.68, 7.8], "Si109": [5.1, 1.28, 10.8]}}, "gap_in_hse06_ev": 5.89, "gap_in_r2scan_ev": 4.62, "levels": [{"charges": "−1/−2", "above_valence_edge_in_hse06_ev": 2.03, "below_conduction_edge_in_hse06_ev": 3.86, "above_valence_edge_in_r2scan_ev": 1.0}, {"charges": "−2/−3", "above_valence_edge_in_hse06_ev": 1.6, "below_conduction_edge_in_hse06_ev": 4.3, "above_valence_edge_in_r2scan_ev": 0.72}, {"charges": "−1/−3", "above_valence_edge_in_hse06_ev": 1.81, "below_conduction_edge_in_hse06_ev": 4.08, "above_valence_edge_in_r2scan_ev": 0.86}], "vertical_levels": [{"from_charge": "−2", "to_charge": "−3", "above_valence_edge_in_hse06_ev": 3.84, "below_conduction_edge_in_hse06_ev": 2.05}], "u_by_charge_in_hse06_ev": {"−2": -0.44}, "states_in_hse06": [{"charge": "−1", "unpaired_electrons": 0, "carriers": "on or beside the defect", "lowest_of_the_charges_tried_at_fermi_levels": "below 1.81 eV", "formation_energy_in_r2scan_ev": 13.2, "correction_included_in_hse06_ev": 0.49, "new_bonds_between_anions": ["O38–O79 at 1.44 Å"], "other_minima": [{"uncorrected_energy_over_this_in_hse06_ev": 0.84, "unpaired_electrons": 2, "carriers": "some trapped elsewhere in the film"}], "unpaired_electrons_tried_in_either_method": [0, 2], "starts": {"HSE06": 3, "r²SCAN": 32}, "largest_force_ev_per_angstrom": 0.014, "relaxed_positions_of_atoms_that_moved_over_0.15_angstrom": {"La1": [0.98, 6.98, 3.75], "La4": [4.53, 1.45, 1.86], "La6": [7.08, 10.42, 5.14], "La7": [8.57, 5.98, 2.03], "La9": [2.44, 10.26, 9.82], "La10": [7.56, 9.97, 1.34], "La11": [11.18, 1.12, 1.31], "La12": [2.99, 3.05, 8.85], "La13": [9.23, 1.99, 6.61], "La16": [11.05, 10.18, 5.57], "La18": [10.65, 8.73, 11.79], "O20": [2.61, 7.14, 5.62], "O21": [9.03, 10.81, 6.35], "O23": [4.15, -0.08, 7.64], "O25": [1.97, 4.96, 2.78], "O26": [10.96, 2.33, 10.07], "O27": [0.99, 8.88, 2.09], "O29": [0.43, 8.83, 9.97], "O30": [10.48, 3.82, 7.88], "O31": [6.54, 2.56, 2.37], "O32": [5.94, 0.18, 9.54], "O33": [1.39, 1.29, 8.93], "O34": [5.85, 10.33, 2.99], "O36": [1.45, 9.62, 4.55], "O37": [9.71, 0.39, 8.69], "O38": [1.86, 5.79, 12.12], "O39": [-0.12, 6.81, 8.38], "O40": [9.78, 8.15, 1.75], "O41": [7.27, 8.33, 6.42], "O42": [2.88, 8.48, 11.27], "O43": [4.63, 7.84, 3.17], "O44": [5.34, 2.23, 8.02], "O45": [7.1, 3.36, 6.49], "O46": [10.77, 10.3, 3.02], "O47": [11.53, 2.61, 3.11], "O49": [1.1, 4.17, 9.6], "O51": [5.83, 0.0, 0.17], "O53": [4.23, 6.47, 10.31], "O55": [8.66, 1.39, 10.93], "O56": [6.93, 7.75, 1.89], "O58": [8.52, 9.33, 3.68], "O59": [6.15, 5.54, 2.89], "O63": [11.56, 1.28, 6.18], "O64": [6.16, 2.45, 10.89], "O65": [3.11, 8.32, 8.43], "O66": [8.3, 4.0, 11.25], "O67": [4.7, 9.65, 5.07], "O68": [3.03, 3.07, 1.12], "O69": [10.5, 5.89, 0.38], "O72": [10.77, 4.9, 10.22], "O73": [7.81, 2.85, 8.92], "O74": [3.75, 1.37, 10.39], "O77": [10.82, 5.27, 3.26], "O78": [3.3, 10.11, 2.78], "O79": [0.64, 6.56, 12.13], "O80": [10.57, 11.08, 11.61], "O81": [7.99, 1.65, 4.33], "O83": [10.5, 8.83, 7.39], "O84": [7.48, 6.73, 11.62], "O85": [10.07, 3.6, 5.1], "O86": [1.29, 11.63, 2.66], "O87": [0.44, 3.86, 0.93], "O88": [3.58, 4.61, 5.39], "Si90": [9.98, 8.88, 3.19], "Si91": [1.62, 10.09, 2.99], "Si97": [-0.69, 5.48, 12.18], "Si98": [1.14, 1.18, 7.34], "Si99": [10.06, 0.97, 10.13], "Si101": [10.44, 3.72, 3.55], "Si102": [8.04, 2.11, 2.77], "Si103": [4.62, 9.43, 3.48], "Si104": [7.74, 2.7, 10.59], "Si105": [2.04, 4.26, 1.34], "Si106": [5.6, 6.9, 2.25], "Si107": [11.11, 7.97, 8.6], "Si108": [5.56, 0.56, 7.98], "Si109": [5.29, 1.07, 10.76]}}, {"charge": "−2", "unpaired_electrons": 1, "carriers": "on or beside the defect", "formation_energy_in_r2scan_ev": 14.2, "correction_included_in_hse06_ev": 1.19, "atoms_with_most_spin": [{"atom": "O38", "spin": 0.69, "from_where_the_vacancy_was_made_angstrom": 3.3, "bonds": "Si at 1.65, La at 2.54 Å"}, {"atom": "O79", "spin": 0.26, "from_where_the_vacancy_was_made_angstrom": 5.4, "bonds": "Si at 1.62, La at 2.53, La at 2.58 Å"}], "other_minima": [{"uncorrected_energy_over_this_in_hse06_ev": 0.22, "unpaired_electrons": 1}], "unpaired_electrons_tried_in_either_method": [1], "starts": {"HSE06": 3, "r²SCAN": 19}, "largest_force_ev_per_angstrom": 0.024, "relaxed_positions_of_atoms_that_moved_over_0.15_angstrom": {"La1": [0.98, 6.99, 3.79], "La3": [8.4, 5.71, 9.72], "La4": [4.56, 1.44, 1.9], "La6": [7.08, 10.42, 5.14], "La7": [8.58, 5.96, 1.96], "La8": [1.85, 6.64, 9.81], "La9": [2.43, 10.26, 9.79], "La10": [7.56, 9.97, 1.31], "La11": [11.21, 1.11, 1.29], "La12": [2.96, 3.04, 8.74], "La13": [9.24, 1.97, 6.61], "La15": [2.14, 3.08, 4.32], "La16": [11.04, 10.16, 5.54], "La18": [10.76, 8.63, 11.78], "O21": [9.02, 10.79, 6.34], "O23": [4.12, -0.04, 7.61], "O24": [2.2, 2.24, 6.62], "O25": [1.93, 5.14, 2.72], "O26": [10.97, 2.29, 10.05], "O27": [1.02, 8.86, 2.08], "O30": [10.49, 3.76, 7.84], "O31": [6.57, 2.57, 2.3], "O32": [5.87, 0.18, 9.54], "O33": [1.4, 1.29, 8.84], "O34": [5.86, 10.34, 2.98], "O36": [1.45, 9.55, 4.54], "O37": [9.7, 0.37, 8.69], "O38": [2.19, 5.43, 12.02], "O39": [-0.1, 6.79, 8.39], "O40": [9.81, 8.11, 1.74], "O41": [7.28, 8.32, 6.41], "O43": [4.67, 7.84, 3.21], "O44": [5.35, 2.24, 8.01], "O45": [7.14, 3.37, 6.51], "O46": [10.77, 10.29, 3.0], "O47": [11.56, 2.62, 3.08], "O49": [1.08, 4.13, 9.56], "O51": [5.79, 0.0, 0.17], "O53": [4.24, 6.53, 10.33], "O55": [8.66, 1.37, 10.94], "O58": [8.51, 9.33, 3.64], "O59": [6.16, 5.53, 2.88], "O63": [11.52, 1.24, 6.15], "O64": [6.15, 2.43, 10.88], "O65": [3.11, 8.33, 8.45], "O66": [8.24, 3.99, 11.28], "O67": [4.72, 9.66, 5.08], "O68": [2.79, 2.96, 1.61], "O69": [10.33, 5.83, 0.27], "O72": [10.72, 4.86, 10.17], "O73": [7.82, 2.83, 8.93], "O74": [3.72, 1.42, 10.39], "O75": [8.49, 6.2, 7.34], "O77": [10.81, 5.28, 3.25], "O78": [3.32, 10.1, 2.8], "O79": [0.45, 6.75, 11.91], "O80": [10.58, 11.04, 11.61], "O81": [7.95, 1.67, 4.3], "O83": [10.5, 8.79, 7.34], "O84": [7.37, 6.74, 11.61], "O85": [10.08, 3.58, 5.08], "O86": [1.29, 11.59, 2.7], "O87": [0.4, 3.97, 0.91], "O88": [3.6, 4.61, 5.35], "Si90": [9.97, 8.87, 3.16], "Si91": [1.64, 10.05, 3.0], "Si98": [1.13, 1.18, 7.25], "Si99": [10.06, 0.93, 10.13], "Si101": [10.46, 3.72, 3.53], "Si102": [8.05, 2.11, 2.75], "Si103": [4.63, 9.43, 3.49], "Si104": [7.73, 2.67, 10.6], "Si105": [2.0, 4.31, 1.35], "Si106": [5.63, 6.91, 2.26], "Si108": [5.55, 0.57, 7.97], "Si109": [5.24, 1.08, 10.75]}}, {"charge": "−3", "unpaired_electrons": 0, "lowest_of_the_charges_tried_at_fermi_levels": "above 1.81 eV", "formation_energy_in_r2scan_ev": 14.92, "correction_included_in_hse06_ev": 2.06, "other_minima": [{"uncorrected_energy_over_this_in_hse06_ev": 0.05, "unpaired_electrons": 0}], "unpaired_electrons_tried_in_either_method": [0], "starts": {"HSE06": 2, "r²SCAN": 13}, "largest_force_ev_per_angstrom": 0.028, "relaxed_positions_of_atoms_that_moved_over_0.15_angstrom": {"La1": [1.19, 6.65, 3.79], "La2": [10.46, 5.81, 6.05], "La3": [8.44, 5.81, 9.76], "La4": [4.76, 1.63, 1.69], "La6": [7.14, 10.48, 5.12], "La7": [8.59, 6.04, 1.95], "La8": [1.71, 6.4, 10.14], "La9": [2.5, 10.13, 9.77], "La10": [7.81, 10.15, 1.31], "La11": [11.67, 0.98, 1.42], "La12": [2.92, 2.98, 8.91], "La13": [9.21, 2.06, 6.63], "La14": [4.94, 6.78, 8.15], "La15": [2.22, 2.83, 4.32], "La17": [5.82, 4.16, 4.56], "La18": [10.85, 8.83, 11.76], "O20": [2.85, 6.98, 5.77], "O21": [9.02, 10.87, 6.39], "O23": [4.13, -0.14, 7.5], "O24": [2.22, 2.24, 6.72], "O25": [2.17, 4.85, 2.65], "O26": [10.73, 2.39, 10.16], "O27": [1.01, 10.1, 1.69], "O28": [5.91, 4.69, 8.63], "O29": [0.4, 8.97, 9.99], "O30": [10.25, 3.89, 7.98], "O31": [6.78, 2.6, 2.12], "O32": [5.86, 0.18, 9.43], "O33": [1.45, 1.12, 8.88], "O34": [5.99, 10.54, 2.96], "O36": [1.83, 8.94, 4.03], "O38": [2.25, 4.84, 11.91], "O39": [-0.08, 6.84, 8.48], "O40": [10.04, 8.06, 1.81], "O41": [7.32, 8.42, 6.38], "O43": [4.74, 8.09, 3.11], "O44": [5.23, 2.22, 7.9], "O45": [7.06, 3.4, 6.44], "O46": [10.87, 10.23, 3.13], "O47": [11.6, 2.61, 3.19], "O48": [6.8, 0.18, 7.02], "O49": [0.93, 3.98, 9.46], "O51": [6.0, -0.02, 0.1], "O52": [9.87, 7.88, 9.67], "O53": [4.13, 6.45, 10.37], "O55": [8.35, 1.39, 10.9], "O56": [7.0, 7.91, 1.78], "O57": [10.94, 7.93, 4.38], "O58": [8.62, 9.27, 3.68], "O59": [6.21, 5.75, 2.9], "O61": [9.13, 3.58, 2.7], "O62": [4.41, 2.45, 3.7], "O63": [11.51, 1.27, 6.32], "O64": [5.92, 2.49, 10.77], "O65": [3.13, 8.33, 8.4], "O66": [8.07, 4.04, 11.13], "O68": [2.27, 2.44, 1.65], "O69": [10.11, 5.73, 0.23], "O70": [2.9, 5.29, 7.87], "O71": [7.91, 9.37, 11.22], "O72": [10.86, 5.01, 10.24], "O73": [7.66, 2.77, 8.84], "O74": [3.67, 1.21, 10.47], "O77": [10.93, 5.3, 3.27], "O78": [3.46, 10.44, 2.67], "O79": [0.29, 6.94, 12.22], "O80": [10.27, 11.17, 11.75], "O81": [8.05, 1.7, 4.25], "O84": [7.25, 6.79, 11.61], "O85": [10.13, 3.68, 5.15], "O86": [1.44, 11.57, 3.91], "O87": [0.28, 4.03, 1.02], "O89": [9.05, 1.08, 1.82], "Si90": [10.11, 8.8, 3.26], "Si91": [1.83, 10.23, 3.07], "Si94": [6.44, 3.38, 7.91], "Si96": [6.86, 8.19, 10.93], "Si97": [-0.74, 5.69, 12.24], "Si98": [1.16, 1.14, 7.3], "Si99": [9.82, 1.02, 10.23], "Si101": [10.53, 3.76, 3.58], "Si102": [8.23, 2.16, 2.7], "Si103": [4.71, 9.68, 3.41], "Si104": [7.51, 2.73, 10.5], "Si105": [1.96, 4.0, 1.26], "Si106": [5.68, 7.1, 2.21], "Si108": [5.51, 0.56, 7.86], "Si109": [5.25, 0.99, 10.7]}}]}